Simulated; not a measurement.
{"formula": "AgInGeO4", "space_group": "I-4", "property": "effective masses", "method": {"name": "r²SCAN without spin–orbit coupling or phonons, as the bare bands' conductivity masses, averaged over each edge's carriers at 300 K", "program": "The DFT code and BoltzTraP2 26.3.1"}, "notes": ["A carrier's mass is the harmonic mean over directions.", "The distance to the next band is the least at one k-point, among the states within 0.1 eV of the edge.", "Spin–orbit coupling on its heavy atoms can change the masses markedly.", "Coordinates of k are in the reciprocal axes of the conventional cell.", "The remaining notes are on the crystal's structure and ground state.", "r²SCAN puts Cu's and Ag's filled d levels too high, so such a compound's gap is typically 0.8 to 1.5 eV too narrow, and can close."], "caution": "Some of these results are doubtful; see the notes after them.", "structure": {"cell": {"a": 5.43, "c": 7.789}, "sites": [["Ag", "2a", 0, 0, 0], ["In", "2b", 0, 0, 0.5], ["Ge", "2c", 0, 0.5, 0.25], ["O", "8g", 0.1662, 0.2851, 0.3718]], "relaxed_in": "r²SCAN", "starting_structure": "a calculated one from the Alexandria database"}, "values": {"electron_mass_mₑ": 0.31, "electron_density_of_states_mass_mₑ": 0.31, "effective_density_of_conduction_states_at_300_K_per_cm3": 4.2e+18, "conduction_bottom_at": "Γ", "distance_to_the_next_conduction_band_eV": "over 5", "hole_mass_mₑ": 4.9, "hole_masses_by_direction_mₑ": {"in the ab plane": 3.8, "along c": 10}, "hole_density_of_states_mass_mₑ": 14, "effective_density_of_valence_states_at_300_K_per_cm3": 1.4e+21, "valence_top_at": "near k = (0.12, 0.65, 0)", "distance_to_the_next_valence_band_eV": 0.51}, "ground_state": {"method": "r²SCAN", "program": "dft", "energy_above_hull_meV_per_atom": 124, "magnetic_order": "none"}, "notes_on_the_results": {"notes": ["Electrons, whose edge lies at Γ: 0.31 mₑ in all directions. Their density-of-states mass, with all bands and valleys, is 0.31 mₑ. At the edge's own wavevector, the next band lies 5.81 eV higher. Among the states within 0.1 eV of the edge, that vertical distance falls to about 5.66 eV.", "The gap of these bands, 1.02 eV, is well under HSE06's with spin–orbit coupling, 2.19, so their edges may be other states than the real ones, or have other shapes."], "on_the_method": {"known_error": "We have no test on bands as narrow as its holes', whose masses depend strongly on the functional, and whose real carriers often hop as small polarons."}}, "run_times": {"this_property": ["r²SCAN single point with band energies, 4 runs (7 atoms, 75 k-points): from 7 s (bands at 1 k-point) to 14 s (bands at 59 k-points) on 4 vCPUs (AMD EPYC), summing to 46 s.", "r²SCAN single point with band energies, 3 runs (7 atoms, 75 k-points): from 7 s to 11 s (both of those: bands at 320 k-points) on 16 vCPUs (AMD EPYC), summing to 29 s.", "BoltzTraP2, band interpolation and Boltzmann transport (7 atoms, 2 bands, 442 irreducible k-points): 30 s on 4 vCPUs (AMD EPYC).", "Together these used 13 vCPU-minutes."]}}